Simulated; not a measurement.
{"formula": "TlGaSe2", "space_group": "I4/mcm", "property": "effective masses", "method": {"name": "r²SCAN+rVV10 without spin–orbit coupling or phonons, as the bare bands' conductivity masses, averaged over each edge's carriers at 300 K", "program": "The DFT code and BoltzTraP2 26.3.1", "known_error": "Without spin–orbit coupling, masses in compounds of Tl, Pb, Bi, Po or At can be far off, and in our tests on two lead chalcogenides were about four times the measured ones or more."}, "notes": ["A carrier's mass is the harmonic mean over directions.", "The distance to the next band is the least at one k-point, among the states within 0.1 eV of the edge.", "Spin–orbit coupling on its heavy atoms can change the masses markedly.", "Coordinates of k are in the reciprocal axes of the conventional cell.", "The remaining notes are on the crystal's structure and ground state.", "The measured crystal that matches it was made under high pressure, and may be only metastable at normal pressure.", "Without spin–orbit coupling, a narrow gap in r²SCAN+rVV10 of a compound of Sb, Te, Hg or Tl can be too wide as well as too narrow.", "With spin–orbit coupling a gap in r²SCAN+rVV10 is usually too narrow, so it needn't be nearer the real one than the gap without."], "structure": {"cell": {"a": 8.025, "c": 6.42}, "sites": [["Tl", "4a", 0, 0, 0.25], ["Ga", "4b", 0, 0.5, 0.25], ["Se", "8h", 0.1613, 0.6613, 0]], "relaxed_in": "r²SCAN+rVV10", "starting_structure": "a measured one from the Crystallography Open Database"}, "values": {"electron_mass_mₑ": 0.37, "electron_masses_by_direction_mₑ": {"in the ab plane": 0.47, "along c": 0.27}, "electron_density_of_states_mass_mₑ": 0.38, "effective_density_of_conduction_states_at_300_K_per_cm3": 5.8e+18, "conduction_bottom_at": "zone-boundary point k = (1, 0, 0)", "distance_to_the_next_conduction_band_eV": 1.83, "hole_mass_mₑ": 0.58, "hole_masses_by_direction_mₑ": {"in the ab plane": 0.4, "along c": 5.6}, "hole_density_of_states_mass_mₑ": 1.1, "effective_density_of_valence_states_at_300_K_per_cm3": 3e+19, "valence_top_at": "zone-boundary point k = (1, 0, 0)", "distance_to_the_next_valence_band_eV": 0.72}, "ground_state": {"method": "r²SCAN+rVV10", "program": "dft", "energy_above_hull_meV_per_atom": 0, "magnetic_order": "none"}, "run_times": {"this_property": ["r²SCAN+rVV10 single point with band energies (8 atoms, 5×5×5 k-mesh, bands at 36 k-points): 10 s on 4 vCPUs (AMD EPYC).", "r²SCAN+rVV10 single point with band energies, 5 runs (8 atoms, 5×5×5 k-mesh): from 9 s (bands at 93 k-points) to 12 s (bands at 320 k-points) on 16 vCPUs (AMD EPYC), summing to 51 s.", "BoltzTraP2, band interpolation and Boltzmann transport (8 atoms, 2 bands, 366 irreducible k-points): 10 s on 4 vCPUs (AMD EPYC).", "Together these used 15 vCPU-minutes."]}}